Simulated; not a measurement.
{"formula": "HgPd4F12", "space_group": "I4/mmm", "property": "plasma frequency and Fermi velocity", "method": {"name": "r²SCAN", "program": "The DFT code and BoltzTraP2 26.3.1", "known_error": "In our tests on 28 metals, its plasma frequencies missed the measured ones by 13% in the median and were mostly too high, most of all in the magnets Fe and FeSn, at 1.7 and 2.6 times the measured."}, "notes": ["BoltzTraP2 interpolated the bands from 14725 irreducible k-points. The sums over the Fermi surface are at 300 K, without spin–orbit coupling. The plasma frequency is Drude's, unscreened. All electrons are taken to have one mean free path λ, which isn't calculated. Correlations that make electrons heavier are left out.", "These are the figures of the magnetic order that is given, and can change much with that order.", "The remaining notes are on the crystal's structure and ground state.", "Without a U, r²SCAN can turn an insulating oxide or halide with moments into a metal.", "r²SCAN can give a metal moments that are too large, or that the real one lacks, and can choose the wrong order."], "caution": "Some of these results are doubtful; see the notes after them.", "values": {"plasma_frequency_eV": 1.86, "rms_fermi_velocity_1e5_m_per_s": 4.73, "resistivity_times_mean_free_path_1e-16_ohm_m2": 68.7, "lowest_plasma_frequency_eV": 0.6, "highest_plasma_frequency_eV": 3.12, "resistivity_times_mean_free_path_along_best_axis_1e-16_ohm_m2": 25.0, "resistivity_times_mean_free_path_along_worst_axis_1e-16_ohm_m2": 538}, "structure": {"cell": {"a": 8.206, "c": 7.665}, "sites": [["Hg", "2a", 0, 0, 0], ["Pd", "8f", 0.25, 0.25, 0.25], ["F", "8h", 0.3028, 0.3028, 0], ["F", "16n", 0, 0.2375, 0.1853]], "relaxed_in": "r²SCAN", "starting_structure": "a calculated one from the Alexandria database"}, "ground_state": {"method": "r²SCAN", "program": "dft", "energy_above_hull_meV_per_atom": 36, "magnetic_order": "antiferromagnetic"}, "notes_on_the_results": {"notes": ["The plasma frequency is 0.60 eV in the ab plane and 3.12 along c, with a root mean square of 1.86. On their own k-mesh, these sums have 0.090 states per eV and atom at the Fermi level.", "The resistivity times λ is 538 × 10⁻¹⁶ Ω m² in the ab plane and 25.0 along c, with a harmonic mean of 68.7.", "Its free electrons move almost only along one direction. Such a metal often opens a gap by a Peierls distortion, which needs a larger cell or less symmetry than the relaxation allows."]}, "run_times": {"this_property": ["r²SCAN single point with band energies, 53 runs (17 atoms, 7×7×7 k-mesh, spin-polarised): from 26 s (bands at 64 k-points) to 3.5 min (bands at 589 k-points) on 16 vCPUs, summing to 64 min.", "BoltzTraP2, band interpolation and Boltzmann transport, 5 runs (17 atoms, 6 bands): from 4 s (64 irreducible k-points) to 40 s (2,471 irreducible k-points) on 4 vCPUs (AMD EPYC), summing to 60 s.", "BoltzTraP2, band interpolation and Boltzmann transport, 2 runs (17 atoms, 6 bands): 2.7 min (6,859 irreducible k-points) and 14 min (14,725 irreducible k-points) on 32 vCPUs.", "Together these used 26 vCPU-hours."]}}